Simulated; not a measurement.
{"material": "CrSi on InGaAs₂(001)", "family": "semiconductors under one contact", "design": {"semiconductor": "InGaAs2", "face": "(001)", "contact": "CrSi"}, "method": "Our DFT code. The contact is strained by up to 7% to fit the semiconductor's face, in up to eight orientations. For each, the learned potential PET-MAD searches where the two crystals end and how their outer atoms lie. Cells are ranked by its interface energy plus its energy for straining 1 nm of the contact. The lowest four, of those within 0.4 J/m² of the lowest, are relaxed in r²SCAN with PAW at 480 eV. Each alternates semiconductor and contact, with no vacuum and two interfaces, which are searched separately. Unless the face is polar, its barrier is the mean of the two. The electrostatic potential in the semiconductor's middle places the bulk's HSE06 band edges against r²SCAN's Fermi level, and the result is the mean over the cells. A cell's k-mesh is shifted to leave out the zone's centre and its other high-symmetry points, so that r²SCAN's narrow gap holds the Fermi level back less. VASP supplied the edges' small steps from the k-mesh to the true extrema, and the valence edge's rise by spin–orbit coupling.", "check_against_measurements": {"summary": "The calculated electron barriers were compared with 84 published values, for cleanly laid metals and a few silicides on 16 semiconductors, and their difference between two semiconductors under one contact was 0.42 eV off (root mean square), or 0.38 eV without two partly finished cases. Diamond, SiC, GaN and ZnO were then set aside, as their barriers had been 0.6 to 1.2 eV off in separate checks of changing the contact, and on the other eleven it was 0.30 eV off, against 0.58 eV for predicting none, with barriers that were 0.16 eV too low on average, and nearly 0.4 eV on ZnS, ZnTe and CdTe. The difference between two contacts on one III–V crystal was worse than predicting none, and so was that between two nitrides or other such compounds on Si or Ge. On Ge, counting a later comparison, six of the seven contacts that were calculated under 0.35 eV measure 0.49 to 0.60. The ordered alloys, InAs, GaSb, AlSb, AlP, BP, BAs, BeTe, CdSe, the polar faces of CdS, compound contacts on any of these but Si and Ge, hole barriers, interface energies and the effect of changing the face are unchecked.", "properties": {"electron barrier": {"bar": "missed, with an error in a change of 0.42 eV, against a bar of 0.40 and 1.50 for predicting no change, once two partly finished cases are counted", "least_change_taken_as_resolved": "0.45 eV"}}, "failed": {"a barrier's change between two contacts on one III–V crystal": "an error in a change of 0.22 eV, against a bar of 0.40 and 0.17 for predicting no change", "a barrier's change between two nitrides or other such compounds on Si or Ge": "an error in a change of 0.36 eV, against a bar of 0.40 and 0.26 for predicting no change"}}, "no_result": "2 of its 2 cells gave no result, as their electrons didn't reach self-consistency, their distances or energies were impossible, or their runs were lost.", "run_times": ["structure search with the learned potential PET-MAD, 2 runs (174 to 198 atoms): 1,081 to 1,155 s each on 16 vCPUs (AMD EPYC)."]}